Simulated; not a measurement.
{"formula": "BaSbO2At", "space_group": "Cmcm", "property": "spin–orbit splittings at the band edges", "method": {"name": "r²SCAN with spin–orbit coupling", "program": "dft", "known_error": "In our tests on 11 semiconductors with no atom heavier than tellurium, r²SCAN's split-off energies were typically 5% under the measured ones (in Carrier and Wei, arXiv:cond-mat/0403409), while its gaps are usually too narrow, and its spin splittings have had only one test against measurement (Sakano et al., arXiv:1205.3005)."}, "notes": ["The bands, and so the gap, were made self-consistent with spin–orbit coupling, with no atom moved.", "The crystal has an inversion, which with time reversal keeps every level twofold, so no band's spins are split.", "Coordinates of k are in the reciprocal axes of the conventional cell.", "The remaining notes are on the crystal's structure and ground state.", "Nearly all the compounds of At from which the hull is built are copies of like elements' compounds, so a missing competing phase is likelier than usual.", "Spin–orbit coupling, left out unless a result names it, is strong in At. In our r²SCAN tests it raised four astatides' formation energies by 0.2 eV per At atom, lowered KAtF₄'s by as much, and narrowed the astatides' gaps by up to 0.9 eV.", "The gap in r²SCAN+rVV10 is typically 20 to 30% too narrow, by our tests.", "With spin–orbit coupling a gap in r²SCAN+rVV10 is usually too narrow, so it needn't be nearer the real one than the gap without."], "values": {"r²SCAN_gap_without_the_coupling_eV": 2.88, "r²SCAN_gap_with_the_coupling_eV": 2.37, "valence_top_at": "Γ", "conduction_bottom_at": "near k = (0.27, 0, 0)", "valence_spin_splitting_meV": 0, "valence_spin_splitting_coefficient_α_eV_Å": 0, "conduction_spin_splitting_meV": 0, "conduction_spin_splitting_coefficient_α_eV_Å": 0}, "structure": {"cell": {"a": 6.074, "b": 14.594, "c": 5.657}, "sites": [["Ba", "4c", 0, 0.103, 0.25], ["Sb", "4c", 0, 0.4386, 0.25], ["O", "8e", 0.2886, 0, 0], ["At", "4c", 0, 0.7498, 0.25]], "relaxed_in": "r²SCAN+rVV10", "starting_structure": "a guess, made by putting other elements into another crystal's structure, with its cell estimated from like compounds, by learned potentials and a fit to DFT's volumes"}, "ground_state": {"method": "r²SCAN+rVV10", "program": "dft", "energy_above_hull_meV_per_atom": 0, "magnetic_order": "none"}, "notes_on_the_results": {"notes": ["Without the coupling, neither edge is a threefold level that lies clear of the other bands, so no split-off energy is given."]}, "run_times": {"this_property": ["r²SCAN single point, 2 runs (10 atoms): 11 s (36 k-points) and 23 s (160 k-points) on 4 vCPUs (Intel Xeon).", "r²SCAN single point with band energies, 3 runs (10 atoms, 36 k-points): from 19 s (bands at 44 k-points) to 24 s (bands at 64 k-points) on 4 vCPUs (Intel Xeon), summing to 65 s.", "r²SCAN+SOC single point with band energies (10 atoms, 36 k-points, with a search for the band edges over many further k-points): 5.7 min on 16 vCPUs (Intel Xeon).", "Together these used 98 vCPU-minutes."]}}